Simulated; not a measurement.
{"formula": "PrV2Al20", "space_group": "Fd-3m", "property": "pair of antisites", "of": {"defect": "Al and Pr on each other's sites", "charge": 0}, "method": {"name": "r²SCAN supercell, relaxed in a fixed cell", "program": "our DFT code", "known_error": "It wasn't checked against measurement; in our tests larger cells changed it by up to 0.52 eV, and may change it by more where the two atoms aren't neighbours or leave their sites."}, "notes": ["Two nearby atoms of unlike elements, from among Al, Pr and V, were exchanged in a supercell of 92 atoms that repeats every 10.2 Å, and all atoms were relaxed in the fixed cell.", "An element's sites are numbered in the order in which the structure lists them.", "The remaining notes are on the crystal's structure and ground state.", "Pr is calculated as trivalent, with its 4f electrons held in the core, so their moment and levels are left out. Its PAW file is pslibrary's, regenerated with an added f projector that was set by agreement with VASP."], "structure": {"origin_choice": 2, "cell": {"a": 14.465}, "sites": [["Pr", "8a", 0.125, 0.125, 0.125], ["V", "16d", 0.5, 0.5, 0.5], ["Al", "16c", 0, 0, 0], ["Al", "48f", 0.4872, 0.125, 0.125], ["Al", "96g", 0.0584, 0.0584, 0.3269]], "relaxed_in": "r²SCAN", "starting_structure": "a calculated one from the Materials Project"}, "values": {"energy_to_exchange_two_nearby_atoms_eV": 1.35}, "ground_state": {"method": "r²SCAN", "program": "our DFT code", "energy_above_hull_meV_per_atom": 0, "magnetic_order_without_4f_moments": "none"}, "notes_on_the_results": {"notes": ["The cheapest pair is Al1–Pr (3.13 Å), whose exchange takes 1.35 eV.", "The mean distance to the atoms that were nearest to each site goes from 3.11 to 3.16 Å with Pr on Al1's site (13 Al and 1 Pr, which end at 3.10 to 3.37 Å) and from 3.20 to 3.14 Å with Al on Pr's site (1 Pr and 15 Al, which end at 2.89 to 3.26 Å).", "A learned potential (PET-OMat) gave DFT its first guesses, and found no other low minimum by pushing the atoms around this pair, leaving aside any in which it goes back. Also relaxed: Al2–V (2.56 Å), 0.65 eV higher; Al3–V (2.78 Å), 0.66 eV higher. That comparison is only on the relaxation's coarser k-points. Further pairs were relaxed only with that potential, which puts Al1–V (5.11 Å), Al3–Pr (3.22 Å), Al2–Pr (5.24 Å) and 2 more higher, though it can misrank them."]}, "run_times": {"this_property": ["The learned potential PET-OMat, relaxations of a supercell with an antisite pair (92 atoms, 8 defect positions): 38 s on 16 vCPUs (Intel Xeon).", "Our DFT code, r²SCAN relaxation in a fixed cell, 5 runs (92 atoms, 18 k-points): from 44 s (5 steps) to 4.6 min (spin-polarised, 4 steps) on 16 vCPUs, summing to 9.0 min.", "Our DFT code, r²SCAN single point, 7 runs: from 28 s (46 atoms, 192 k-points) to 3.2 min (92 atoms, 18 k-points, spin-polarised) on 16 vCPUs, summing to 12 min.", "Our DFT code, r²SCAN single point (46 atoms, 36 k-points): 42 s on 4 vCPUs (Intel Xeon).", "Together these used 5.9 vCPU-hours.", "Its runs, timed or not, include those on the perfect crystal."]}}